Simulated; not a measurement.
{"formula": "Fe3Ga", "space_group": "P6_3/mmc", "property": "optical response and colour of a metal", "method": {"name": "r²SCAN", "program": "dft", "known_error": "In our tests on 21 metals, its reflectance near 633 nm missed the measured one by 4 percentage points in the median, but by 19 to 28 in copper, TiN and AuAl₂, and in an earlier test by 38 in VN."}, "notes": ["The spectrum is that of independent particles, without local fields or spin–orbit coupling. The free electrons' damping isn't calculated, but taken as 0.1 eV. The transitions between bands are smeared by 0.1 eV, and their lifetimes, which would smooth peaks and dips, are left out.", "A reflectance is a flat surface's at normal incidence, and the colour is that of its mirror reflection in daylight. They and ε are means over polarisations. The film is free-standing and has that mean ε, and the sunlight is AM1.5G. The sphere is far smaller than the wavelength, and a value for a range is a mean over photon energy.", "These are the figures of the magnetic order that is given, and can change much with that order. The plasma energy and colour can be far off if the moments are false.", "The lowest plasmon is taken as the first energy at which ε₁ rises through zero with an ε₂ under 2, or under 5 if that zero is sharp. The strongest peak of energy loss can lie far higher. Over 8 eV ε₁ often grazes zero, so the plasmon can be many eV wide, and another zero could have counted. Its energy hasn't been tested against measurement.", "The remaining notes are on the crystal's structure and ground state.", "A real form can lie above another if it is made at high pressure or temperature. DFT can also misrank two forms, as r²SCAN puts rutile above anatase, and hcp Co above bcc.", "r²SCAN puts the magnetic metals Cr, Fe and Co too low in energy beside many of their compounds, so one that has been made can seem unstable, most of all where that element is among its competing phases.", "r²SCAN can give a metal moments that are too large, or that the real one lacks, and can choose the wrong order."], "structure": {"cell": {"a": 5.162, "c": 4.228}, "sites": [["Fe", "6h", 0.8405, 0.681, 0.25], ["Ga", "2c", "1/3", "2/3", 0.25]], "relaxed_in": "r²SCAN", "starting_structure": "a calculated one from the Materials Project"}, "values": {"unscreened_plasma_energy_of_free_electrons_eV": 4.74, "least_unscreened_plasma_energy_over_polarisations_eV": 3.99, "polarisation_of_plasmon_and_onset": "along c", "lowest_plasmon_eV": 17.0, "interband_onset_eV": null, "reflectance_percent": {"450 nm": 55, "550 nm": 58, "633 nm": 59, "650 nm": 60}, "permittivity_at_633_nm": {"ε1": -3.4, "ε2": 24}, "interband_ε2": {"0.5 eV": 54, "0.75 eV": 35, "1 eV": 32, "1.25 eV": 26, "1.5 eV": 31, "2 eV": 23, "3 eV": 14, "5 eV": 6.5}, "plasmonic_quality_−ε1/ε2_at_633_nm": 0.14, "colour_CIELAB": {"L*": 81, "a*": -1, "b*": 3, "C*": 3}, "sunlight_absorbed_by_an_opaque_piece_percent": 39, "daylight_through_a_10_nm_film_percent": 20, "width_of_hyperbolic_range_eV": 0.0, "absorption_of_a_small_sphere_in_water_um2_per_um3": {"400 to 700 nm": 15, "700 to 1350 nm": 4.7}, "mean_interband_ε2_from_800_to_2500_nm": 33}, "ground_state": {"method": "r²SCAN", "program": "dft", "energy_above_hull_meV_per_atom": 38, "magnetic_order": "ferromagnetic"}, "notes_on_the_results": {"notes": ["The free electrons' plasma energy is 4.74 eV (4.0 across c and 6.0 along c). The plasmon is given for light polarised along c, where the crystal conducts best. That polarisation's ε₁ first rises through zero at 5.47 eV, but with an ε₂ of 5.7 that is too damped to count as a plasmon. The lowest zero that is sharp, or has little loss, is the plasmon at 17.00 eV.", "Up to 8 eV, the mean ε₂ of the transitions between bands has a local peak of 7.3 at 6.7 eV. For light polarised along c, the ε₂ of the transitions between bands is already over 1 at 0.3 eV, the lowest energy that is looked at, so no onset is given. A clear window, in which it stays under 1 just above the plasmon, is looked for only where the plasmon lies under 5 eV.", "The absorption of a small sphere of it in water has no strong, clear peak between 0.5 and 5 eV, but rises to 72 μm² per μm³ by 5 eV. The sphere's plasmon needs ε₁ near −3.5 and a small ε₂.", "From 1.17 eV to 1.61 eV, ε₁ is negative for one polarisation and positive for another, and that is the widest of several such stretches. But to count as hyperbolic it has to be larger in size than ε₂ in both, and no such range is 0.05 eV wide. Within that stretch it comes nearest at 1.37 eV, where ε is 7.2 + 29i across c and −5.4 + 22i along c.", "The remaining notes are on the crystal's structure and ground state.", "The crystal lies 38 meV per atom above another structure of this formula, a measured one (COD 1525358) in space group Pm-3m."]}, "run_times": {"this_property": ["r²SCAN single point with independent-particle optics (8 atoms, 1,200 k-points, 62 empty bands, spin-polarised): 60 min on 4 vCPUs (Intel Xeon)."]}}